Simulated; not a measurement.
{"material": "A free film of cubic (fluorite, Fm-3m) CeO2 with (111) faces, 5 layers of cations thick, at its crystal's own lattice, with 1 × (H2O taken up) on each face of the cell", "series": ["A free film of cubic (fluorite, Fm-3m) CeO2 with (111) faces, 5 layers of cations thick, at its crystal's own lattice, with both faces ended alike. What changes is the ending.", "A free film of cubic (fluorite, Fm-3m) CeO2 with (111) faces, 5 layers of cations thick, at its crystal's own lattice, with n × (H2O taken up) on each face of the cell. What changes is the number n."], "method": "Plane-wave PAW DFT in VASP 6.6.1, with static nuclei and a 600 eV cutoff, on a neutral periodic film of Ce20O42H4 with 14 Å of vacuum and a dipole correction. It was cut from the crystal's r²SCAN+rVV10 structure (indexed on a cell of 5.427, 5.427 and 5.427 Å at 90.0°, 90.0° and 90.0°), with a face of 7.675 × 7.675 Å at 60.0°. Energies are on a 1×2 k-mesh that is shifted off Γ. Levels are on a 2×2 one with Γ, which can miss a band's edge, and so are HSE06's energies, as differences from r²SCAN+rVV10's. One-shot HSE06 is HSE06's energy and levels on r²SCAN+rVV10's orbitals, without self-consistency. There is no vibrational energy, substrate or electrode. The learned potential PET-MAD, with an electrostatic term of ours, relaxed 453 arrangements of a face on 1 cut of the crystal, with the inside held, and then 48 whole films. With its steps, r²SCAN+rVV10 relaxed 4 structures, and this is the lowest that keeps the phase. The others ended +0.00, +0.09 and +0.09 eV from it. No larger cell was searched, and no other phase unless the film fell into it. Every atom was free, with no symmetry. The other functionals' values are single points on that structure and on its crystal's. By our own marks, a film keeps its phase if at most a twentieth of its middle layers' bonds break, as few are new, and as vectors they lie within 0.35 Å of the crystal's on average. A bond that moves by over 1.2 Å counts as broken.", "known_errors": ["r²SCAN+rVV10's adsorption energies of water, with no vibrations, against 10 heats measured on oxides' powders: 39% off on average (our mark is 25%), and 10 are too large in size; the changes between them are 59% off (mark 50%), and 26 of 33 go the right way. This missed our marks.", "r²SCAN+rVV10's adsorption energies of water and ammonia, with no vibrations, against 6 from thermal desorption off single faces of TiO2 and MgO: 24% off on average (our mark is 25%), and 5 are too large in size; the changes between them are 40% off (mark 50%), and 6 of 6 go the right way. This met our marks.", "r²SCAN+rVV10's surface energies with water, against 7 measured on powders: 62% off on average (our mark is 25%), and 0 are too large in size; the changes between them are 92% off (mark 50%), and 13 of 17 go the right way. This missed our marks.", "The crystals' ionisation energies in HSE06, one-shot or self-consistent, against 9 from photoemission on oxides and GaN: 7% off on average (our mark is 10%), and 3 are too large in size; the changes between them are 71% off (mark 50%), and 24 of 27 go the right way. This missed our marks.", "A search with twice the effort, from another seed, found a lower form, by over 0.02 J/m², in 3 of 34 films with an ending or moved ions that keep their phase. The largest gain was 0.09 J/m², or 8% of their mean surface energy.", "The records give the forms so found, but a film with no such start may have missed as much.", "With hydrogen on the faces, the levels depend on which of several nearly tied arrangements is lowest. In 33 of our first 94 watered films with several forms, those within 0.1 eV of each other differed by over 0.5 eV in the vacuum's step, and by up to 1.9 eV, or 30% of an ionisation energy.", "In PBEsol, Quantum ESPRESSO's energies for each area differ from VASP's by 1.1% on average, in 82 of our bare films.", "On average over the 20 of our bare CeO2 films that had both, one-shot HSE06 differs from self-consistent HSE06 by 1.1% in the energy for each area, -0.05 eV (-0.7%) in the ionisation energy and +1.02 eV (+32.1%) in the gap."], "thickness_at_the_crystal's_density_nm": 1.57, "r²SCAN+rVV10_phase": "Of the 64 bonds that its middle has as cut, it has broken 0, and it has made 0 new. As vectors they lie 0.01 Å from the crystal's. The coordination there is 8.0. So it keeps its phase.", "energies": {"about": "The film's energy over that of its crystal and the gases, for the area of its two faces, so it's their mean. The cell takes up 2 H2O, as free molecules at 0 K.", "surface_energy_J_per_m2": {"r²SCAN+rVV10": 0.832, "r²SCAN": 0.654, "PBEsol": 0.634, "LDA": 0.744, "one-shot HSE06": 0.648, "spread_as_percent_of_the_main_value": 24}, "the_compound's_usual_phase": "cubic (fluorite, Fm-3m)", "the_film's_energy_over_that_phase's_crystal_and_the_gases_meV_per_cation": {"r²SCAN+rVV10": 265.0, "r²SCAN": 208.1, "PBEsol": 201.8, "LDA": 236.9, "one-shot HSE06": 206.4}, "coverage": "1.96 × (H2O taken up) per nm²", "energy_of_the_change_from_the_bare_film_eV": {"for": "each (H2O taken up)", "r²SCAN+rVV10": -0.709, "r²SCAN": -0.602, "PBEsol": -0.614, "LDA": -0.876, "one-shot HSE06": -0.492, "methods_agree_on_the_sign": "yes"}}, "r²SCAN+rVV10_stress": {"about": "The film's stress beyond its crystal's, as the mean of its two faces. It's positive where a face would shrink, and x is along the cell's first axis.", "surface_stress_N_per_m": {"xx": 3.32, "yy": 3.24, "xy": 0.03}}, "levels_eV": {"the_top's_vacuum_over_the_bottom's": {"r²SCAN+rVV10": -0.01, "r²SCAN": -0.01, "PBEsol": -0.01, "LDA": -0.01}, "about_the_edges": "Against the vacuum beside each face. The film's own edges are its last filled and first empty levels, wherever in the film they lie. The crystal's edges are those of the bulk, placed by the mean potential at the middle layers' cations, so they leave out surface states and confinement.", "the_film's_own_edges": {"r²SCAN+rVV10": {"top": {"ionisation_energy": 6.65, "electron_affinity": 4.52}, "bottom": {"ionisation_energy": 6.66, "electron_affinity": 4.53}, "gap": 2.13}, "one-shot HSE06": {"top": {"ionisation_energy": 7.21, "electron_affinity": 2.79}, "bottom": {"ionisation_energy": 7.23, "electron_affinity": 2.81}, "gap": 4.42}}, "the_crystal's_edges": {"r²SCAN+rVV10": {"top": {"ionisation_energy": 6.72, "electron_affinity": 4.54}, "bottom": {"ionisation_energy": 6.73, "electron_affinity": 4.55}, "gap": 2.18}, "one-shot HSE06": {"top": {"ionisation_energy": 7.27, "electron_affinity": 2.82}, "bottom": {"ionisation_energy": 7.28, "electron_affinity": 2.84}, "gap": 4.44}}, "change_in_the_crystal's_ionisation_energy_from_the_bare_film_as_the_faces'_mean": {"r²SCAN+rVV10": 0.05, "one-shot HSE06": 0.06, "methods_agree_on_the_sign": "too close to tell"}}, "r²SCAN+rVV10_structure": {"about": "Coordinations are Hoppe's effective ones, with their weighted bond lengths. An anion's charge is Bader's, with its hydrogens'. A face's anions are those down to 1.2 Å under its outer layer of cations.", "space_group_within_0.05_A": "P1", "its_cut_leaves_two_like_faces": true, "the_crystal": {"coordination": 8.0, "bond_A": 2.35, "bader_charge_e": 2.39, "anions": ["8 O on 4 cations at 2.35 Å, -1.19 e"]}, "layers_of_cations_from_the_top": {"coordination": [7.1, 8.0, 8.0, 8.0, 7.1], "bond_A": [2.347, 2.349, 2.351, 2.348, 2.348], "bader_charge_e": [2.37, 2.39, 2.39, 2.39, 2.37]}, "spacings_between_them_A": [3.118, 3.136, 3.136, 3.117], "their_changes_from_the_crystal's_percent": [-0.5, 0.1, 0.1, -0.5], "each_face's_anions_and_any_foreign_ones_inside": {"top": ["4 O on 3 cations at 2.35 Å, -1.19 e", "4 O on 4 cations at 2.35 Å, -1.18 e", "1 OH2 on 1 cation at 2.60 Å, +0.01 e"], "bottom": ["4 O on 3 cations at 2.35 Å, -1.19 e", "4 O on 4 cations at 2.35 Å, -1.18 e", "1 OH2 on 1 cation at 2.60 Å, +0.01 e"]}, "cell_A": [[7.675, 0.0, 0.0], [3.837, 6.646, 0.0], [0.0, 0.0, 31.7]], "fractional_positions": {"H": "0.8421 0.1774 0.7794; 0.6458 0.3843 0.7720; 0.5288 0.8498 0.2262; 0.5203 0.6514 0.2206", "O": "0.7896 0.3211 0.7783; 0.4850 0.5044 0.7228; 0.0025 0.9899 0.7219; 0.5015 0.9997 0.7202; 0.0025 0.5012 0.7193; 0.6645 0.6613 0.6723; 0.1636 0.1640 0.6722; 0.6686 0.1701 0.6721; 0.1667 0.6668 0.6704; 0.8296 0.8333 0.6238; 0.3334 0.3299 0.6236; 0.3339 0.8331 0.6233; 0.8344 0.3327 0.6228; 0.4986 0.4988 0.5737; 0.9994 0.9977 0.5737; 0.0003 0.4999 0.5735; 0.4997 0.9992 0.5734; 0.6662 0.6648 0.5243; 0.6669 0.1658 0.5241; 0.1652 0.1656 0.5241; 0.1662 0.6660 0.5238; 0.3333 0.3316 0.4749; 0.8319 0.8322 0.4747; 0.3338 0.8320 0.4746; 0.8323 0.3329 0.4745; 0.9999 0.9984 0.4254; 0.0012 0.4983 0.4252; 0.4981 0.4990 0.4250; 0.4985 0.9998 0.4250; 0.6681 0.6642 0.3760; 0.6681 0.1646 0.3754; 0.1642 0.1649 0.3751; 0.1641 0.6686 0.3750; 0.3346 0.3314 0.3283; 0.3396 0.8296 0.3267; 0.8285 0.3351 0.3266; 0.8273 0.8339 0.3265; 0.0048 0.4961 0.2794; 0.0021 0.9974 0.2784; 0.4929 0.4957 0.2768; 0.4910 0.0125 0.2761; 0.6103 0.7056 0.2206", "Ce": "0.8370 0.3326 0.6973; 0.3314 0.8310 0.6967; 0.8326 0.8325 0.6963; 0.3322 0.3331 0.6963; 0.6665 0.1662 0.5984; 0.6659 0.6651 0.5984; 0.1660 0.1652 0.5983; 0.1660 0.6657 0.5981; 0.4995 0.9988 0.4995; 0.4995 0.4989 0.4994; 0.9994 0.4990 0.4994; 0.9994 0.9989 0.4993; 0.3329 0.3322 0.4007; 0.8324 0.3324 0.4005; 0.8321 0.8325 0.4004; 0.3337 0.8319 0.4003; 0.1662 0.6654 0.3025; 0.1662 0.1661 0.3025; 0.6635 0.1669 0.3020; 0.6706 0.6621 0.3015"}}, "run_times": ["a crystal's r²SCAN+rVV10 relaxation in VASP, with steps from PET-MAD (12 atoms): 352 s on 16 vCPUs (AMD EPYC).", "a search of the faces with the learned potential PET-MAD, 5 runs (60 to 66 atoms): 250 to 681 s each on 16 vCPUs (AMD EPYC, Intel Xeon).", "a film's r²SCAN+rVV10 relaxation in VASP, with steps from PET-MAD, 11 runs (60 to 66 atoms): 934 to 2,483 s each on 16 vCPUs (AMD EPYC, Intel Xeon).", "relaxations with the learned potential PET-MAD, 3 runs (60 to 66 atoms): 48 to 56 s each on 8 vCPUs (AMD EPYC, Intel Xeon).", "a film's single points in VASP, in r²SCAN+rVV10, r²SCAN, PBEsol and the LDA, with Bader's charges by critic2, 2 runs (60 to 66 atoms): 1,786 to 1,842 s each on 16 vCPUs (Intel Xeon).", "a film's one-shot HSE06 single point in VASP, after one in r²SCAN+rVV10 (66 atoms): 1,262 s on 32 vCPUs (AMD EPYC).", "a crystal's single points in VASP, in r²SCAN+rVV10, r²SCAN, PBEsol and the LDA, with Bader's charges by critic2 (12 atoms): 293 s on 8 vCPUs (AMD EPYC).", "a crystal's one-shot HSE06 single point in VASP, after one in r²SCAN+rVV10, 2 runs (12 atoms): 158 to 284 s each on 8 vCPUs (AMD EPYC).", "a crystal's single points in VASP, in r²SCAN+rVV10, r²SCAN, PBEsol and the LDA, with Bader's charges by critic2 (12 atoms): 230 s on 16 vCPUs (AMD EPYC).", "a film's one-shot HSE06 single point in VASP, after one in r²SCAN+rVV10 (60 atoms): 2,303 s on 16 vCPUs (Intel Xeon).", "a molecule's r²SCAN+rVV10 relaxation in VASP, and its single points in the other functionals (3 atoms): 457 s on 16 vCPUs (AMD EPYC)."]}